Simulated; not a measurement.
{"formula": "Cu3TaTeSe2S", "space_group": "Cm", "property": "elastic stiffness", "method": {"name": "r²SCAN, from the stresses under strains of about 1% with the atoms relaxed, at 0 K", "program": "dft", "known_error": "In our tests of r²SCAN on semiconductors and insulators without moments, the bulk modulus was typically 6% from the measured one (167 crystals), and the shear modulus 4%, mostly too high (57)."}, "notes": ["The constants are the independent ones, in Voigt's notation, with x along a and y in the plane of a and b.", "The first three moduli are a polycrystal's, as Hill's means of Reuss's and Voigt's bounds, and they give the sound speeds and the Debye temperature. The hydrostatic bulk modulus is a single crystal's, in the limit of zero pressure. The minimum conductivity is Cahill's estimate of what vibrations alone would carry in the same solid fully disordered, at high temperature, and isn't the crystal's.", "An elastically stable crystal can still have unstable vibrations.", "The values leave out spin–orbit coupling.", "The remaining notes are on the crystal's structure and ground state.", "r²SCAN puts Cu's and Ag's filled d levels too high, so such a compound's gap is typically 0.6 to 1.1 eV too narrow, and can close."], "structure": {"cell": {"a": 8.033, "b": 8.074, "c": 5.712, "beta": 92.48}, "sites": [["Cu", "2a", 0, 0, 0], ["Cu", "4b", 0.2443, 0.2432, 0.4933], ["Ta", "2a", 0.992, 0, 0.4983], ["Te", "2a", 0.7204, 0, 0.2189], ["Se", "4b", 0.4995, 0.2533, 0.7441], ["S", "2a", 0.2235, 0, 0.2729]], "relaxed_in": "r²SCAN", "starting_structure": "a calculated one from the Materials Project"}, "values": {"bulk_modulus_GPa": 39.0, "shear_modulus_GPa": 25.4, "young_modulus_GPa": 62.6, "poisson_ratio": 0.23, "elastically_stable": true, "elastic_constants_GPa": {"C11": 68.0, "C12": 28.1, "C13": 18.5, "C22": 70.2, "C23": 19.9, "C33": 82.0, "C44": 24.4, "C55": 22.6, "C66": 31.1, "C15": 1.4, "C25": 3.4, "C35": 3.7, "C46": 2.2}, "density_g_per_cm3": 6.18, "hydrostatic_bulk_modulus_GPa": 38.8, "bulk_modulus_bounds_GPa": [38.8, 39.2], "shear_modulus_bounds_GPa": [25.0, 25.9], "universal_anisotropy_index": 0.19, "bulk_over_shear_modulus": 1.54, "young_moduli_along_x_y_z_GPa": [55.3, 56.4, 74.1], "linear_compressibilities_along_x_y_z_per_TPa": [9.04, 8.44, 8.25], "longitudinal_sound_speed_km_per_s": 3.43, "transverse_sound_speed_km_per_s": 2.03, "mean_sound_speed_km_per_s": 2.25, "debye_temperature_K": 235, "minimum_lattice_thermal_conductivity_W_per_m_K": 0.51}, "ground_state": {"method": "r²SCAN", "program": "dft", "energy_above_hull_meV_per_atom": 0, "magnetic_order": "none"}, "run_times": {"this_property": ["r²SCAN relaxation in a fixed cell for the elastic constants, 9 runs (8 atoms, 96 k-points): from 9 s (1 step) to 30 s (5 steps) on 16 vCPUs (AMD EPYC), summing to 3.4 min."]}}